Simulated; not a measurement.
{"film": "amorphous In–Ga–Zn oxide (In:Ga:Zn = 1:4:1)", "defect": "one added H", "series": "Added H atoms in amorphous In–Ga–Zn oxide (In:Ga:Zn = 1:4:1), from site to site", "method": "Plane-wave PAW DFT in our DFT code, at the one k-point (¼, ¼, ¼) and at the film's own fixed lattice. r²SCAN found the structures, with the middle of a smooth cutoff at 330 eV in the searches and then at 540 eV. HSE06, DD-PBE0 and HISS are single points at those structures, at 510 eV. DD-PBE0 has 1/ε∞ = 0.294 of exact exchange, by the film's calculated ε∞, and HISS is a double range-separated hybrid. An even number of electrons was relaxed without spin, and then tested for a lower magnetic state in r²SCAN, but in the hybrids only at saddles with a narrow gap. \"HSE06, relaxed\" is no single point, but has each structure converged again in HSE06. At each charge DFT relaxed starting structures about the site, and for a full shell that stayed there a learned potential proposed more. The lowest form at the site was taken, which needn't be the lowest in the cell. Where hops were searched, it then settled, step by step, into any lower minimum that it reaches with its electrons kept, either over less than 0.2 eV or, if that minimum is no hop away, by a way no higher than its lowest hop. Values are for the settled form unless they say otherwise. H was searched throughout one sphere, of radius 3.5 Å about an O, so its forms lie at different places. At +1 it's a hydroxyl. At −1 it was searched as H⁻ on metal, and separately as a hydroxyl beside two electrons that metals trap within 4.2 Å of the H, and a level takes the lower of those in each method unless it says otherwise. That second search mostly began by drawing two metals together as the O between them made way. It had no learned potential, hops or settling, so how fast its form arises is unknown, and charge 0 wasn't started from it. A hop moves an O or H by over 1.5 Å to another site, or changes what an H is bonded to. It keeps any trapped electrons at every minimum and saddle on its way, and in r²SCAN has a barrier back of at least 0.15 eV. Its barrier is r²SCAN's highest saddle over the start, with no zero-point energy or correction for images. Where it has several, those within 0.1 eV of that one were tested too, and some lower ones, as where its prefactor is large. Its rate adds the waiting time over any of them that lengthens the wait by a quarter or more in some method. An untested one may still be the slowest. A rate is along that one way, and counts no time in any minimum but the start. A hop's end may fall further. A single hop may be undone, so these aren't the activation energies of diffusion. Climbing-image nudged elastic bands (NEBs) ran towards the likeliest neighbouring minima. A saddle was sought at each hump, and any that converged was relaxed down both sides, until saddles, or NEBs with no hump, joined the two ends, or a few rounds had run. The lowest hops found are given, with each sort of end in turn. Rates are from harmonic transition-state theory with quantum modes and no thermal expansion, times Skodje and Truhlar's tunnelling factor for a parabolic barrier. A prefactor is one saddle's rate divided by exp(−barrier/kT), so it includes the zero-point energy, which the barrier leaves out. Every method's rate has r²SCAN's prefactor, in which any other mode within 15 cm⁻¹ of zero counts as 15. The modes are the whole cell's, at the lower cutoff. Structures and charges are r²SCAN's. In, Ga and Zn count as bonded to O within 2.65, 2.35 and 2.5 Å, and to H within 2.45, 2.2 and 2.25. A bond to O is broken or made if it passes that by 0.15 Å on both sides. Coordinates are in Å from the O, the vacant site, the H or the middle of two H.", "film's_making": "The film is modelled by 8 cubic, periodic and stoichiometric cells of 174 atoms, with no surface and no hydrogen of their own. A learned potential cooled each from a melt, at 10 K/ps from 1,900 to 700 K, at no pressure. r²SCAN relaxed the cells to zero pressure, though a cube keeps a shear stress of about 1 GPa, and aged them: it put a vacancy (neutral, and +2) or a proton at each O, or a hydride beside each metal atom, relaxed, undid that and relaxed again, and kept any form that was over 0.04 eV lower with no O–O or metal–metal bond. A wider search can still find lower ones. A sputtered or ALD film isn't made so, and its structure may differ.", "known_errors": "At 34 sites r²SCAN's search was repeated with twice the effort and another seed. Of their 50 lowest barriers, 37 stayed within 0.05 eV. The rest moved by a median of 24%, and three several-fold, mostly as the defect began in another form. At the full cutoff and with opposite finite differences, 12 hops' r²SCAN prefactors moved by 0.08 of a decade (root mean square; 20%), but the harmonic approximation itself wasn't tested. Converged again in cells eight times as large, in r²SCAN at the lower cutoff, 61 barriers moved by 0.10 eV (root mean square; 12% of their mean), and most where the defect rearranges the film widely. Nine more had saddles whose filled level lay over r²SCAN's conduction edge or within 0.3 eV of it, and at least four of those ionised. Even with their electrons kept at the defect, the nine fell by 25% on average (17% in HSE06 at those structures), and two by over 75%. At the same structures, 31 r²SCAN barriers differed in VASP by 0.05 eV (root mean square; 6%). Against the RPA at the same structures, 36 barriers of defects with H were on average 12% lower in r²SCAN, and 7 to 8% in HSE06 and DD-PBE0, while HISS's scattered by 12%. For 24 of bare vacancies, the root mean square difference was 5% in HSE06 and DD-PBE0, 10% in r²SCAN and 14% in HISS. ", "lab_check": "We found no measurement of single hops in a film, or of H⁻'s, so only H⁺'s long-range diffusion was tested. For H⁺ in crystalline In₂O₃, HSE06's diffusivity at 450 °C was 6 times the measured one, within our bar of 30 times, but its activation energy was 44% (0.21 eV) too high, which misses our bar of 25%. In amorphous InGaZnO₄, HSE06's diffusivity (a geometric mean of eight cells) was off from four measured ones by a factor of 12 (from the logarithms' root mean square), within the bar of 30, being about 12 times too low at 100 °C and 19 times too high at 400. Its activation energy was 54% (0.44 eV) over the slope through those four, which misses the bar of 25%, and the other methods' were 46 to 68% over. The search was widened after the first comparison, in which HSE06 had a factor of 14 and 61%. The four are from one study, by way of a later paper's figure, of films rich in H whose ratio we took to be 1:1:1, and don't lie on one line: deuterium's slope up to 200 °C is 0.89 eV, and H's from 300 °C is 1.29. In crystalline ZnO, where we set no bar as measured slopes disagree, HSE06's diffusivity at 300 °C was about 85 times two measured ones, which traps may lower. Models of films' anneals and transistors' drift that were built on like calculations have missed their tests against measurements.", "cell": {"atoms": "In12 Ga48 Zn12 O102", "side_Å": 12.89, "film's_density_g/cm³": 5.53}, "site": "cell 7, site 89, an O that was chosen at random, apart from its cell's others", "charges": [{"charge": "+1", "start": {"hydrogen_is": "a hydroxyl", "hydrogen": [{"nearest_O_Å": 0.997, "next_O_Å": 1.74, "between_those_O_Å": 2.71, "nearest_O's_metals": "Ga at 1.97 Å (5 O), In at 2.15 Å (6 O), Zn at 2.21 Å (5 O)", "Bader_charge_e": 0.63}]}, "search": "19 relaxations at neighbouring places, 37 NEBs and 44 saddles", "hops": [{"hop": "the proton moves to another O", "saddles_on_the_way": 1, "H_moves_Å": [2.18], "film's_change": {"furthest_move": "Zn by 1.64 Å", "move_over_0.5_Å": "1 Zn and 2 O", "bonds_broken": "1 In–O, 1 Ga–O and 2 Zn–O", "bonds_made": "1 In–O and 2 Zn–O"}, "saddle": {"its_unstable_mode_moves_most": "H", "hydrogen": [{"nearest_O_Å": 1.184, "next_O_Å": 1.25, "between_those_O_Å": 2.43, "nearest_O's_metals": "Ga at 1.94 Å (5 O), In at 2.12 Å (6 O), Zn at 2.18 Å (4 O)", "Bader_charge_e": 0.62}], "atoms_within_3.5_Å_of_the_moving_H_xyz": "H 0.00 0.00 0.00; O 0.44 -1.06 0.30; O -0.44 1.17 -0.08; Zn -1.14 0.37 1.75; Ga 0.83 2.05 -1.08; Zn 2.56 -0.68 0.64; O -0.44 -1.00 -2.52; O 2.58 0.95 -0.40; O -2.55 -0.73 1.00; In 0.73 -2.40 -1.32; Ga 0.51 -2.21 1.86; O -0.04 -0.79 3.01; O 1.48 1.31 -2.65; O -2.91 0.57 -1.62; O -1.83 -2.62 -1.15; Ga -2.30 -1.10 -2.27; O 2.82 -1.67 -1.02; O 1.92 1.39 2.51; In -2.13 2.45 -1.16", "imaginary_wavenumber_cm⁻¹": 715}, "end": {"hydrogen_is": "a hydroxyl", "hydrogen": [{"nearest_O_Å": 0.978, "next_O_Å": 2.08, "between_those_O_Å": 3.0, "nearest_O's_metals": "Ga at 1.87 Å (5 O), Zn at 2.18 Å (5 O), In at 2.35 Å (6 O)", "Bader_charge_e": 0.61}]}, "end_over_the_start_eV": {"r²SCAN": 0.29, "HSE06": 0.22, "DD-PBE0": 0.18, "HISS": 0.12, "HSE06, relaxed": 0.22}, "barrier_eV": {"r²SCAN": 0.54, "HSE06": 0.46, "DD-PBE0": 0.43, "HISS": 0.35, "HSE06, relaxed": 0.47}, "barrier's_range_across_methods": {"eV": 0.18, "percent_of_their_mean": 40}, "zero-point_change_eV": -0.06, "rates": {"100 °C": {"prefactor_THz": 25.0, "log10_of_the_rate_per_second": {"r²SCAN": 6.2, "HSE06": 7.2, "DD-PBE0": 7.6, "HISS": 8.6, "HSE06, relaxed": 7.0}, "range_in_decades": 2.5, "H's_rate_over_D's": 2.8}, "250 °C": {"prefactor_THz": 14.0, "log10_of_the_rate_per_second": {"r²SCAN": 8.0, "HSE06": 8.7, "DD-PBE0": 9.0, "HISS": 9.7, "HSE06, relaxed": 8.6}, "range_in_decades": 1.8, "H's_rate_over_D's": 2.2}, "400 °C": {"prefactor_THz": 9.5, "log10_of_the_rate_per_second": {"r²SCAN": 9.0, "HSE06": 9.5, "DD-PBE0": 9.7, "HISS": 10.3, "HSE06, relaxed": 9.5}, "range_in_decades": 1.4, "H's_rate_over_D's": 1.9}}}, {"hop": "the proton moves to another O", "saddles_on_the_way": 3, "H_moves_Å": [2.33], "film's_change": {"furthest_move": "Zn by 1.53 Å", "move_over_0.5_Å": "1 Zn and 3 O", "bonds_broken": "1 Ga–O and 2 Zn–O", "bonds_made": "1 In–O and 2 Zn–O"}, "saddle": {"its_unstable_mode_moves_most": "H", "hydrogen": [{"nearest_O_Å": 1.124, "next_O_Å": 1.32, "between_those_O_Å": 2.42, "nearest_O's_metals": "Ga at 1.86 Å (5 O), Ga at 1.91 Å (5 O)", "Bader_charge_e": 0.63}], "atoms_within_3.5_Å_of_the_moving_H_xyz": "H 0.00 0.00 0.00; O -0.04 0.06 1.12; O 0.33 0.06 -1.27; Ga 1.28 1.60 -1.18; Ga 0.03 -1.61 2.05; Ga -1.06 1.34 2.02; Zn -2.63 -0.95 -0.12; Zn 1.88 -2.02 -0.55; Ga -1.02 0.90 -2.47; O -2.45 0.68 -1.35; O 3.00 -0.35 -0.20; O 0.59 -2.89 0.73; O -1.64 -2.31 -1.20; O -2.80 0.53 1.36; O -1.80 -2.13 1.52; O -0.15 2.53 -2.02; O 2.18 2.61 0.01; O 1.83 -1.01 2.70; O -1.52 2.92 1.13; Ga 3.09 -0.14 1.60", "imaginary_wavenumber_cm⁻¹": 270}, "end": {"hydrogen_is": "a hydroxyl", "hydrogen": [{"nearest_O_Å": 0.995, "next_O_Å": 1.66, "between_those_O_Å": 2.61, "nearest_O's_metals": "Ga at 1.89 Å (5 O), Ga at 1.98 Å (5 O)", "Bader_charge_e": 0.62}]}, "end_over_the_start_eV": {"r²SCAN": 0.44, "HSE06": 0.36, "DD-PBE0": 0.31, "HISS": 0.23, "HSE06, relaxed": 0.37}, "barrier_eV": {"r²SCAN": 0.62, "HSE06": 0.53, "DD-PBE0": 0.51, "HISS": 0.47, "HSE06, relaxed": 0.54}, "barrier's_range_across_methods": {"eV": 0.16, "percent_of_their_mean": 29}, "zero-point_change_eV": -0.04, "other_saddles_that_slow_it": [{"over_r²SCAN's_highest_eV": {"r²SCAN": -0.11, "HSE06": -0.09, "DD-PBE0": -0.1, "HISS": -0.13}, "imaginary_wavenumber_cm⁻¹": 99, "zero-point_change_eV": 0.04, "prefactor_THz": {"100 °C": 0.21, "250 °C": 0.26, "400 °C": 0.3}}], "rates": {"100 °C": {"prefactor_THz": 4.0, "log10_of_the_rate_per_second": {"r²SCAN": 4.0, "HSE06": 5.1, "DD-PBE0": 5.5, "HISS": 6.2, "HSE06, relaxed": 5.0}, "range_in_decades": 2.2, "H's_rate_over_D's": 1.9}, "250 °C": {"prefactor_THz": 2.3, "log10_of_the_rate_per_second": {"r²SCAN": 6.1, "HSE06": 6.9, "DD-PBE0": 7.2, "HISS": 7.7, "HSE06, relaxed": 6.8}, "range_in_decades": 1.6, "H's_rate_over_D's": 1.5}, "400 °C": {"prefactor_THz": 1.6, "log10_of_the_rate_per_second": {"r²SCAN": 7.3, "HSE06": 7.9, "DD-PBE0": 8.1, "HISS": 8.5, "HSE06, relaxed": 7.9}, "range_in_decades": 1.2, "H's_rate_over_D's": 1.4}}, "notes": ["Its rates, and H's over D's (in r²SCAN), count the other saddle given too, while the barrier and the prefactor beside them are those of r²SCAN's highest alone. A height over it is from single points at both saddles, as the search left them, with spin tested only at a narrow gap. Relaxed HSE06 takes HSE06's."]}, {"hop": "the proton moves to another O", "saddles_on_the_way": 3, "H_moves_Å": [2.67], "film's_change": {"furthest_move": "Zn by 1.82 Å", "move_over_0.5_Å": "1 Zn and 1 O", "bonds_broken": "1 Ga–O and 2 Zn–O", "bonds_made": "1 In–O and 3 Zn–O"}, "saddle": {"its_unstable_mode_moves_most": "H", "hydrogen": [{"nearest_O_Å": 1.169, "next_O_Å": 1.31, "between_those_O_Å": 2.48, "nearest_O's_metals": "Zn at 1.93 Å (4 O), Ga at 1.96 Å (5 O), Ga at 2.20 Å (6 O)", "Bader_charge_e": 0.62}], "atoms_within_3.5_Å_of_the_moving_H_xyz": "H 0.00 0.00 0.00; O 1.10 -0.13 -0.37; O -1.27 0.12 0.31; Zn 1.97 0.29 1.30; In -1.71 -1.17 -1.26; O 0.36 2.40 -0.31; Ga -1.31 -1.01 1.86; O 0.47 -0.46 2.51; Ga 1.06 1.51 -1.83; O -1.04 -2.49 0.66; O -0.03 0.14 -2.92; Ga 2.39 -1.26 -1.32; Zn -2.62 1.54 1.50", "imaginary_wavenumber_cm⁻¹": 789}, "end": {"hydrogen_is": "a hydroxyl", "hydrogen": [{"nearest_O_Å": 0.968, "next_O_Å": 2.23, "between_those_O_Å": 2.65, "nearest_O's_metals": "Ga at 1.94 Å (5 O), Zn at 2.23 Å (5 O), In at 2.45 Å (6 O)", "Bader_charge_e": 0.58}]}, "end_over_the_start_eV": {"r²SCAN": 0.34, "HSE06": 0.37, "DD-PBE0": 0.35, "HISS": 0.37, "HSE06, relaxed": 0.38}, "barrier_eV": {"r²SCAN": 0.68, "HSE06": 0.63, "DD-PBE0": 0.62, "HISS": 0.62, "HSE06, relaxed": 0.64}, "barrier's_range_across_methods": {"eV": 0.06, "percent_of_their_mean": 10}, "zero-point_change_eV": -0.09, "other_saddles_that_slow_it": [{"over_r²SCAN's_highest_eV": {"r²SCAN": -0.05, "HSE06": -0.06, "DD-PBE0": -0.08, "HISS": -0.11}, "imaginary_wavenumber_cm⁻¹": 189, "zero-point_change_eV": 0.01, "prefactor_THz": {"100 °C": 1.8, "250 °C": 2.2, "400 °C": 2.4}}, {"over_r²SCAN's_highest_eV": {"r²SCAN": -0.07, "HSE06": -0.01, "DD-PBE0": -0.01, "HISS": 0.02}, "imaginary_wavenumber_cm⁻¹": 78, "zero-point_change_eV": 0.01, "prefactor_THz": {"100 °C": 1.7, "250 °C": 2.0, "400 °C": 2.1}}], "rates": {"100 °C": {"prefactor_THz": 44.0, "log10_of_the_rate_per_second": {"r²SCAN": 3.5, "HSE06": 3.8, "DD-PBE0": 3.9, "HISS": 3.6, "HSE06, relaxed": 3.7}, "range_in_decades": 0.4, "H's_rate_over_D's": 1.2}, "250 °C": {"prefactor_THz": 21.0, "log10_of_the_rate_per_second": {"r²SCAN": 6.0, "HSE06": 6.2, "DD-PBE0": 6.3, "HISS": 6.1, "HSE06, relaxed": 6.1}, "range_in_decades": 0.3, "H's_rate_over_D's": 1.2}, "400 °C": {"prefactor_THz": 14.0, "log10_of_the_rate_per_second": {"r²SCAN": 7.3, "HSE06": 7.5, "DD-PBE0": 7.6, "HISS": 7.5, "HSE06, relaxed": 7.4}, "range_in_decades": 0.3, "H's_rate_over_D's": 1.2}}, "notes": ["Its rates, and H's over D's (in r²SCAN), count the other saddles given too, while the barrier and the prefactor beside them are those of r²SCAN's highest alone. A height over it is from single points at both saddles, as the search left them, with spin tested only at a narrow gap. Relaxed HSE06 takes HSE06's."]}]}, {"charge": "−1", "start": {"hydrogen_is": "H on metal", "hydrogen": [{"nearest_O_Å": 2.336, "its_metals": "Ga at 1.63 Å (5 O), Ga at 1.65 Å (5 O)", "Bader_charge_e": -0.49}]}, "search": "40 relaxations at neighbouring places, 15 NEBs and 20 saddles", "ionising": "It can give electrons to the conduction band, as it becomes a hydroxyl. In r²SCAN the lowest such way found has its top 0.89 eV over the start. That is only an upper bound, and has no rate, since the band lies well over its true edge at this k-point. That way is lower than any hop that was found at this charge, so in r²SCAN it would probably ionise first.", "hops": [{"hop": "H moves among the metals", "saddles_on_the_way": 2, "H_moves_Å": [3.35], "film's_change": {"furthest_move": "O by 0.95 Å", "move_over_0.5_Å": "4 O and 2 Ga", "bonds_broken": "4 Ga–O and 1 Zn–O", "bonds_made": "3 Ga–O and 1 Zn–O"}, "saddle": {"its_unstable_mode_moves_most": "H", "hydrogen": [{"nearest_O_Å": 2.18, "its_metals": "In at 1.86 Å (5 O), Ga at 1.87 Å (4 O)", "Bader_charge_e": -0.49}], "atoms_within_3.5_Å_of_the_moving_H_xyz": "H 0.00 0.00 0.00; In 1.18 1.35 0.49; Ga -1.64 0.07 0.89; O -1.53 -1.55 -0.02; O 1.17 -1.09 -1.49; O -0.50 1.29 1.77; Ga -0.79 -1.17 -1.80; Ga 1.55 -1.96 0.18; O -0.38 2.45 -0.80; O 2.50 -0.33 0.89; O -0.79 0.43 -2.78; O -2.64 1.32 -0.13; Ga -1.83 1.67 -1.88; O 2.25 1.79 -1.30; Ga 2.20 0.20 -2.29; O 1.33 -2.29 2.01; O 0.51 -3.38 -0.56", "imaginary_wavenumber_cm⁻¹": 120}, "end": {"hydrogen_is": "H on metal", "hydrogen": [{"nearest_O_Å": 2.274, "its_metals": "Ga at 1.58 Å (5 O)", "Bader_charge_e": -0.45}]}, "end_over_the_start_eV": {"r²SCAN": 0.28, "HSE06": 0.29, "DD-PBE0": 0.29, "HISS": 0.3, "HSE06, relaxed": 0.27}, "barrier_eV": {"r²SCAN": 1.03, "HSE06": 0.99, "DD-PBE0": 0.99, "HISS": 1.05, "HSE06, relaxed": 0.98}, "barrier's_range_across_methods": {"eV": 0.07, "percent_of_their_mean": 7}, "zero-point_change_eV": -0.04, "rates": {"100 °C": {"prefactor_THz": 8.3, "log10_of_the_rate_per_second": {"r²SCAN": -1.0, "HSE06": -0.4, "DD-PBE0": -0.4, "HISS": -1.3, "HSE06, relaxed": -0.3}, "range_in_decades": 1.0, "H's_rate_over_D's": 1.4}, "250 °C": {"prefactor_THz": 6.4, "log10_of_the_rate_per_second": {"r²SCAN": 2.9, "HSE06": 3.3, "DD-PBE0": 3.3, "HISS": 2.7, "HSE06, relaxed": 3.4}, "range_in_decades": 0.7, "H's_rate_over_D's": 1.3}, "400 °C": {"prefactor_THz": 5.7, "log10_of_the_rate_per_second": {"r²SCAN": 5.0, "HSE06": 5.4, "DD-PBE0": 5.3, "HISS": 4.9, "HSE06, relaxed": 5.4}, "range_in_decades": 0.5, "H's_rate_over_D's": 1.2}}}, {"hop": "from H on metal to a hydroxyl", "saddles_on_the_way": 2, "H_moves_Å": [2.47], "film's_change": {"furthest_move": "Zn by 0.91 Å", "move_over_0.5_Å": "2 Zn, 1 Ga and 2 O", "bonds_broken": "1 In–O and 2 Ga–O", "bonds_made": "1 Ga–O and 2 Zn–O"}, "saddle": {"its_unstable_mode_moves_most": "H", "hydrogen": [{"nearest_O_Å": 1.399, "next_O_Å": 2.25, "between_those_O_Å": 2.72, "nearest_O's_metals": "Ga at 1.92 Å (5 O), Ga at 1.98 Å (6 O), Zn at 2.29 Å (5 O)", "its_metals": "Ga at 1.68 Å (4 O), Ga at 2.18 Å (5 O)", "Bader_charge_e": -0.04}], "atoms_within_3.5_Å_of_the_moving_H_xyz": "H 0.00 0.00 0.00; O -0.90 -1.04 -0.22; Ga 1.49 -0.51 0.58; Ga 0.46 2.13 0.00; O -1.48 1.59 -0.59; O 0.53 -0.90 2.25; Zn -1.46 0.21 -2.06; O 1.55 1.54 -1.41; O 1.71 -1.75 -0.90; Ga -1.19 -1.64 1.65; Ga -0.09 -2.34 -1.37; O -0.53 2.08 1.84; Ga -2.43 1.39 0.99; O -0.18 -1.11 -2.82; Zn 1.71 -0.39 -2.50; Ga 0.11 0.74 2.97; O -2.19 -0.02 2.15; O 3.22 0.14 1.06", "imaginary_wavenumber_cm⁻¹": 1318}, "end": {"hydrogen_is": "a hydroxyl", "hydrogen": [{"nearest_O_Å": 0.974, "next_O_Å": 1.79, "between_those_O_Å": 2.73, "nearest_O's_metals": "Ga at 1.96 Å (5 O), Ga at 2.01 Å (6 O), Ga at 2.28 Å (4 O)", "Bader_charge_e": 0.59}], "trapped_electrons": {"of_the_highest_filled_level": "Ga with 4 O has 24% (and gains 0.72 e), Ga with 5 O has 14% (and gains 0.35 e)", "closest_of_those_metals": "Ga–Ga at 2.53 Å, against 3.00 in the perfect film"}}, "end_over_the_start_eV": {"r²SCAN": 0.55, "HSE06": 0.59, "DD-PBE0": 0.66, "HISS": 0.8, "HSE06, relaxed": 0.57}, "barrier_eV": {"r²SCAN": 1.34, "HSE06": 1.47, "DD-PBE0": 1.56, "HISS": 1.78, "HSE06, relaxed": 1.46}, "barrier's_range_across_methods": {"eV": 0.44, "percent_of_their_mean": 29}, "zero-point_change_eV": -0.16, "rates": {"100 °C": {"prefactor_THz": 42000.0, "log10_of_the_rate_per_second": {"HSE06": -3.2, "DD-PBE0": -4.4, "HISS": -7.4, "HSE06, relaxed": -3.1}, "range_in_decades": 4.3, "H's_rate_over_D's": 4.8}, "250 °C": {"prefactor_THz": 8300.0, "log10_of_the_rate_per_second": {"HSE06": 1.8, "DD-PBE0": 0.9, "HISS": -1.2, "HSE06, relaxed": 1.8}, "range_in_decades": 3.1, "H's_rate_over_D's": 2.4}, "400 °C": {"prefactor_THz": 4500.0, "log10_of_the_rate_per_second": {"HSE06": 4.7, "DD-PBE0": 4.0, "HISS": 2.3, "HSE06, relaxed": 4.7}, "range_in_decades": 2.4, "H's_rate_over_D's": 1.9}}, "notes": ["At the saddle, in r²SCAN, the highest filled level lies over the conduction edge or within 0.3 eV of it, so in a larger cell the band may take its electrons.", "At the end, in r²SCAN, the highest filled level lies over the conduction edge or within 0.3 eV of it, so in a larger cell the band may take its electrons.", "Its prefactor is unusually large, as the modes are much softer at the saddle. The harmonic rate may be too high, or another of its saddles may limit it."]}]}], "note_on_the_runs": "A run of rough relaxations has up to four, with the time of all and the steps of the longest.", "run_times": ["rough r²SCAN relaxations of a search, in our DFT code, 11 runs (175 atoms): 80 to 582 s each on 8 vCPUs (AMD EPYC).", "rough r²SCAN bands, with their saddles and descents, in our DFT code, 51 runs (175 atoms): 92 to 4,779 s each on 8 vCPUs (AMD EPYC, Intel Xeon).", "r²SCAN saddle search and single point, in our DFT code, 6 runs (175 atoms): 321 to 472 s each on 8 vCPUs (Intel Xeon).", "single points in HSE06, DD-PBE0, HISS, with the search for lower states, in our DFT code, 9 runs (175 atoms): 886 to 4,404 s each on 16 vCPUs (AMD EPYC, Intel Xeon).", "HSE06 saddle search and single point, in our DFT code, 5 runs (175 atoms): 961 to 1,337 s each on 16 vCPUs (Intel Xeon).", "r²SCAN relaxation and single point, in our DFT code, 5 runs (175 atoms): 166 to 528 s each on 8 vCPUs (AMD EPYC, Intel Xeon).", "HSE06 relaxation and single point, in our DFT code, 5 runs (175 atoms): 599 to 2,443 s each on 16 vCPUs (AMD EPYC, Intel Xeon).", "the whole cell's rough r²SCAN force constants, by finite differences, in our DFT code, 10 runs (175 atoms): 186 to 241 s each on one H100.", "single points in HSE06, DD-PBE0, HISS, with the search for lower states, in our DFT code (175 atoms): 43 s on one H100.", "rough r²SCAN relaxations of a search, in our DFT code, 5 runs (175 atoms): 1,751 to 4,210 s each on 4 vCPUs (Intel Xeon).", "rough r²SCAN bands, with their saddles and descents, in our DFT code (175 atoms): 181 s on 4 vCPUs (AMD EPYC).", "single points in r²SCAN, HSE06, DD-PBE0, HISS, with the search for lower states, in our DFT code, 5 runs (175 atoms): 41 to 49 s each on one H100."]}